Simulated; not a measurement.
{"formula": "Y6In2CO", "space_group": "Fm-3m", "property": "optical response and colour of a metal", "method": {"name": "r²SCAN", "program": "dft", "known_error": "In our tests on 21 metals, its reflectance near 633 nm missed the measured one by 4 percentage points in the median, but by 19 to 28 in copper, TiN and AuAl₂, and in an earlier test by 38 in VN."}, "notes": ["The spectrum is that of independent particles, without local fields or spin–orbit coupling. The free electrons' damping isn't calculated, but taken as 0.1 eV. The transitions between bands are smeared by 0.1 eV, and their lifetimes, which would smooth peaks and dips, are left out.", "A reflectance is a flat surface's at normal incidence, and the colour is that of its mirror reflection in daylight. They and ε are means over polarisations. The film is free-standing and has that mean ε, and the sunlight is AM1.5G. The sphere is far smaller than the wavelength, and a value for a range is a mean over photon energy. The dip is the lowest clear local minimum from 390 to 750 nm, and its place is only rough.", "The lowest plasmon is taken as the first energy at which ε₁ rises through zero with an ε₂ under 2, or under 5 if that zero is sharp. The strongest peak of energy loss can lie far higher."], "structure": {"cell": {"a": 9.682}, "sites": [["Y", "24e", 0.2486, 0, 0], ["In", "8c", 0.25, 0.25, 0.25], ["C", "4a", 0, 0, 0], ["O", "4b", 0.5, 0.5, 0.5]], "relaxed_in": "r²SCAN", "starting_structure": "a calculated one from the Alexandria database"}, "values": {"unscreened_plasma_energy_of_free_electrons_eV": 3.05, "lowest_plasmon_eV": 0.65, "interband_onset_eV": 0.82, "width_of_clear_window_above_plasmon_eV": 0.17, "reflectance_percent": {"450 nm": 52, "550 nm": 50, "633 nm": 54, "650 nm": 53}, "permittivity_at_633_nm": {"ε1": 6.8, "ε2": 25}, "dip_in_reflectance": {"wavelength_nm": 500, "reflectance_percent": 46}, "interband_ε2": {"0.5 eV": 0.07, "0.75 eV": 0.63, "1 eV": 6.3, "1.25 eV": 18, "1.5 eV": 20, "2 eV": 25, "3 eV": 12, "5 eV": 6.4}, "colour_CIELAB": {"L*": 77, "a*": 5, "b*": 1, "C*": 5}, "sunlight_absorbed_by_an_opaque_piece_percent": 52, "daylight_through_a_10_nm_film_percent": 25, "absorption_of_a_small_sphere_in_water_um2_per_um3": {"400 to 700 nm": 15, "700 to 1350 nm": 3.5}, "mean_interband_ε2_from_800_to_2500_nm": 9.2}, "ground_state": {"method": "r²SCAN", "program": "dft", "energy_above_hull_meV_per_atom": 0, "magnetic_order": "none"}, "notes_on_the_results": {"notes": ["With the transitions between bands, the lowest plasmon lies at 0.65 eV, where the mean ε₁ rises through zero and ε₂, with the free electrons' part, is 3.7. With such a loss a zero counts only if its width is under a fifth of its energy, and this one's width is 0.09 eV, which depends on the assumed damping.", "Up to 8 eV, the mean ε₂ of the transitions between bands has local peaks of 25 at 2.0 eV and 8.6 at 4.0 eV. It first reaches 1 at 0.82 eV. It stays under 1 from the plasmon up to 0.82 eV, which is a clear window of 0.17 eV.", "Between 0.5 and 5 eV, a small sphere of it in water absorbs with its most prominent peak at 0.61 eV, where its cross-section for each volume is 15 μm² per μm³ and ε is −3.2 + 4.2i. By 5 eV that cross-section has risen further, to 75. The sphere's plasmon needs ε₁ near −3.5 and a small ε₂."]}, "run_times": {"this_property": ["r²SCAN single point with independent-particle optics (10 atoms, 7×7×7 k-mesh, 94 empty bands, k·p interpolation between the k-points): 8.4 min on 4 vCPUs (AMD EPYC)."]}}